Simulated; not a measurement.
{"formula": "HfPdSi", "space_group": "P-62m", "property": "orbital make-up of the electronic states", "method": {"name": "r²SCAN, with Löwdin's projections of the states", "program": "our DFT code", "known_error": "In our tests on 61 crystals, our DFT code and VASP agreed within 0.05 eV on a centre and 1 point on a share nine times in ten, but another choice of orbitals often changes a share by 10 to 60% of itself, and typically moves a centre by 0.1 eV, or by 0.3 for an early metal's d and 0.7 for a metal's p."}, "notes": ["Our DFT code projects the states on free atoms' orbitals, made orthogonal by Löwdin's method, and our own script averages over energy, so counts and shares are approximate.", "A shell's centre is the mean energy of the middle 80% of its filled states, over all its element's atoms, and its marks are the means around their 10% and 90% points. Its count includes its share of the bonds, so a formally empty shell has one too.", "Energies are from the Fermi level, and states are counted down to −12 eV, or −17 for Hf 5d and Si 3p. A shell may have gaps between its marks, so its centre is a mean and needn't be a level. Weight in a distant band can pull a mark far out, and the centre too.", "Densities of states are of both spins, and are converged to about 5%, except beside narrow peaks and in dips. Those at the Fermi level are averaged over about 0.1 eV, so beside a steep edge they take in its tail.", "The rest of the states lies in shells that aren't named, such as most elements' outer s, or in no orbital, as between the atoms. Most metals' empty p shells aren't projected on, so their neighbours' counts and shares take in part of that weight.", "These states are calculated without spin–orbit coupling, which would split Hf 5d."], "values": {"filled_shells": {"Hf 5d": {"electrons_per_atom": 3.1, "centre_eV": -2.73, "lower_mark_eV": -7.1, "upper_mark_eV": -0.4}, "Pd 4d": {"electrons_per_atom": 9.2, "centre_eV": -4.0, "lower_mark_eV": -5.7, "upper_mark_eV": -1.9}, "Si 3p": {"electrons_per_atom": 3.1, "centre_eV": -3.55, "lower_mark_eV": -6.1, "upper_mark_eV": -0.8}}, "states_at_the_fermi_level_per_eV_per_atom": 0.36, "mean_states_per_eV_per_atom_in_ranges_from_the_fermi_level": {"−1.5 to 0 eV": 0.52, "−0.3 to 0 eV": 0.54, "0 to 0.3 eV": 0.2, "0 to 1.5 eV": 0.42}, "shares_at_the_fermi_level_percent": {"Hf 5d": 53, "Pd 4d": 22, "Si 3p": 21, "the rest": 5}, "states_at_the_fermi_level_per_eV_per_atom_of_its_element": {"Hf 5d": 0.57, "Pd 4d": 0.24, "Si 3p": 0.22}}, "structure": {"cell": {"a": 6.587, "c": 3.856}, "sites": [["Hf", "3f", 0.415, 0, 0], ["Pd", "3g", 0.7444, 0, 0.5], ["Si", "1a", 0, 0, 0], ["Si", "2d", "1/3", "2/3", 0.5]], "relaxed_in": "r²SCAN", "starting_structure": "a calculated one from the Open Quantum Materials Database"}, "ground_state": {"method": "r²SCAN", "program": "our DFT code", "energy_above_hull_meV_per_atom": 50, "magnetic_order": "none"}, "notes_on_the_results": {"notes": ["Within 1.5 eV of the Fermi level the density of states, per eV and atom and averaged over about 0.1 eV, is highest (0.78) at +1.00 eV. Within 1.5 eV of the Fermi level it is lowest (0.19) at +0.15 eV.", "The remaining notes are on the crystal's structure and ground state.", "The crystal lies 50 meV per atom above another structure of this formula, a measured one (COD 1522279) in space group Pnma."]}, "run_times": {"this_property": ["Our DFT code, r²SCAN single point with density of states (9 atoms, 324 k-points, 2,448-point k-mesh for the density of states): 30 s on 16 vCPUs (Intel Xeon)."]}}